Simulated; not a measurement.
{"formula": "Ag2SnSe3", "space_group": "Cmc2_1", "property": "orbital make-up of the electronic states", "method": {"name": "r²SCAN+rVV10, with Löwdin's projections of the states", "program": "our DFT code", "known_error": "In our tests on 61 crystals, our DFT code and VASP agreed within 0.05 eV on a centre and 1 point on a share nine times in ten, but another choice of orbitals often changes a share by 10 to 60% of itself, and typically moves a centre by 0.1 eV, or by 0.3 for an early metal's d and 0.7 for a metal's p."}, "notes": ["Our DFT code projects the states on free atoms' orbitals, made orthogonal by Löwdin's method, and our own script averages over energy, so counts and shares are approximate.", "A shell's centre is the mean energy of the middle 80% of its filled states, over all its element's atoms, and its marks are the means around their 10% and 90% points. Its count includes its share of the bonds, so a formally empty shell has one too.", "Energies are from the valence-band top, and states are counted down to −12 eV, or −17 for Sn 5s, Sn 5p and Se 4p. A shell may have gaps between its marks, so its centre is a mean and needn't be a level. Weight in a distant band can pull a mark far out, and the centre too.", "The shares of the highest filled and the lowest empty state are means over any states that are degenerate with them. Those within 0.3 eV can differ, since a flatter band nearby can outweigh that state.", "The rest of the states lies in shells that aren't named, such as most elements' outer s, or in no orbital, as between the atoms. At the lowest empty state it is so large that the named shells are a poor description. Most metals' empty p shells aren't projected on, so their neighbours' counts and shares take in part of that weight.", "These states are calculated without spin–orbit coupling, which would split Se 4p and Sn 5p.", "The remaining notes are on the crystal's structure and ground state.", "r²SCAN+rVV10 puts Cu's and Ag's filled d levels too high, so such a compound's gap is typically 0.6 to 1.1 eV too narrow, and can close."], "caution": "Some of these results are doubtful; see the notes after them.", "structure": {"cell": {"a": 12.675, "b": 7.4, "c": 7}, "sites": [["Ag", "8b", 0.1614, 0.1543, 0], ["Sn", "4a", 0, 0.3304, 0.4715], ["Se", "4a", 0, 0.3366, 0.8489], ["Se", "8b", 0.1675, 0.1776, 0.3722]], "relaxed_in": "r²SCAN+rVV10", "starting_structure": "a calculated one from the Open Quantum Materials Database"}, "values": {"filled_shells": {"Ag 4d": {"electrons_per_atom": 9.8, "centre_eV": -3.37, "lower_mark_eV": -4.4, "upper_mark_eV": -1.6}, "Sn 5s": {"electrons_per_atom": 1.3, "centre_eV": -8.44, "lower_mark_eV": -13.9, "upper_mark_eV": -5.2}, "Sn 5p": {"electrons_per_atom": 2.0, "centre_eV": null, "lower_mark_eV": null, "upper_mark_eV": -1.7}, "Se 4p": {"electrons_per_atom": 4.7, "centre_eV": -2.99, "lower_mark_eV": -5.4, "upper_mark_eV": -0.6}}, "shares_within_0.3_eV_of_the_valence_band_top_percent": {"Se 4p": 68, "Ag 4d": 26, "Sn 5p": 2, "the rest": 3}, "shares_within_0.3_eV_of_the_conduction_band_bottom_percent": {"Se 4p": 38, "Sn 5s": 16, "Ag 4d": 5, "Sn 5p": 1, "the rest": 39}, "shares_of_the_highest_filled_state_percent": {"Se 4p": 69, "Ag 4d": 25, "Sn 5p": 2, "Sn 5s": 1, "the rest": 3}, "shares_of_the_lowest_empty_state_percent": {"Se 4p": 30, "Sn 5s": 17, "Ag 4d": 4, "Sn 5p": 1, "the rest": 48}}, "ground_state": {"method": "r²SCAN+rVV10", "program": "our DFT code", "energy_above_hull_meV_per_atom": 33, "magnetic_order": "none"}, "notes_on_the_results": {"notes": ["Part of Sn 5p lies far down, among the s bands, which pull its lower mark down to −13.3 eV, and can pull its centre too, which comes out at −5.41 eV, so neither is given as a value.", "At the conduction-band bottom the band is so light that few k-points lie near it, so the shares within 0.3 eV of it may be off by 10 points.", "The remaining notes are on the crystal's structure and ground state.", "Another structure of this formula, one built by analogy in space group Cc, lies 14 meV per atom below the crystal."]}, "run_times": {"this_property": ["Our DFT code, r²SCAN+rVV10 single point with density of states (12 atoms, 5×5×5 k-mesh, 648-point k-mesh for the density of states): 48 s on 16 vCPUs (AMD EPYC)."]}}